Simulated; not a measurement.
{"fragment": "PF3", "formula": "PF3", "covered_by": "N*, 6 in the cell, or 6.0 a nm²", "face": "Rh(111)", "about": "Part of a network of reactions for the thermal atomic layer deposition of Rh on itself. The slab was cut from the crystal at rev-vdW-DF2's lattice (a = 3.811 Å), and is 6.6 Å thick, with its lowest 50% of atoms held. In rev-vdW-DF2's tests of this slab with Cl, CO and an adatom, a finer k-mesh than the energies' moved an energy of adsorption by up to 0.01 eV (0.6%), a wider cell (where the site was the same) by 0.04 eV (2.1%), and more held layers by 0.06 eV (3.0%), where the percentages are of those energies' mean size. The clean slab has no moment in rev-vdW-DF2, but r²SCAN+rVV10 has a magnetic state that is 3 meV an atom lower, which isn't used.", "method": "Plane-wave PAW DFT in our DFT code. rev-vdW-DF2 made the structures and vibrations, from starts that learned potentials proposed, and r²SCAN+rVV10, optB88-vdW and RPBE are single points on those structures. optB88-vdW is close kin to rev-vdW-DF2, so their agreement shows little. RPBE has no dispersion, so it binds large fragments too weakly, to the slab and to each other. A star marks what is adsorbed. Energies are electronic, with no zero-point energy unless they say so. PET-MAD ran with D3 dispersion. The slab is Rh64, with its lowest 32 atoms held, in a cell of 1.01 nm² by 22.5 Å, with a dipole correction. Its k-mesh is 2×2 shifted for structures and 3×3 shifted for energies, which are extrapolated from a Gaussian smearing of 0.2 eV. Each energy had a search for lower electronic states. rev-vdW-DF2's also tested for a magnet, and the other methods have spin only where it found one. In a bond or a structure the slab's atoms are marked (s) and the layer's (l), and z is from the slab's highest atom under the layer alone. Atoms count as bonded within 1.22 times the sum of their covalent radii plus 0.1 Å, and hollows of different stacking aren't told apart. Wavenumbers are with the slab held still, so by the reduced mass the stretch of a bond to one of its atoms is too low, by up to about half where that atom is much the lighter. The layer is held still too, so the stretch of a heavy atom's bond to one of its light atoms can be several times too low. The layer's copies are spectators, and whatever the equation names is added to them. Every structure has that same count, which stay whole on the slab but are arranged anew, and its energy is taken against the layer alone, as its own search arranged it, which needn't be the lowest way. What is added can squeeze the spectators into the rest of a small cell, which can cost more than on a wide face at this coverage. Only a metal atom that is added, bare or in a complex, may bond to spectators, and not if one of its ligands is their like. Any other bond to one counts as another species, and so as another step. Whether such a layer would form, or last at a process's temperature, isn't tested here.", "the_layer_alone_in_rev-vdW-DF2": {"copies_by_their_bonds": {"N to 3 Rh": 6}}, "known_errors": ["Against 9 binding energies of H, O and small molecules on Ru, Rh and Ir, derived from measurements, the mean absolute error was 0.33 eV (29% of the mean size) in rev-vdW-DF2, 0.49 (43%) in r²SCAN+rVV10, 0.33 (29%) in optB88-vdW and 0.29 (25%) in RPBE. In rev-vdW-DF2, all of them were too strong. RPBE's error is mostly that of NH₃ and two alkanes, which it binds too weakly or not at all. In rev-vdW-DF2, 7 differences between them of over 0.2 eV (0.61 on average) were 25% off, and 100% had the right sign. So rev-vdW-DF2 missed our pass mark (0.2 eV and 25%, with differences under 50% off and 85% right in sign). Trends between faces are barely tested. No measured case had a halogen, a precursor or a large ligand, or was on Mo or a compound.", "That check is of clean faces. Among spectators only two values were checked, water's binding among O on Ru and CO's barrier to burning among O on Rh (with 0.44 of a layer, against the measured 0.5), and the mean absolute error was 0.18 eV (20% of the mean size) in rev-vdW-DF2, 0.33 (37%) in r²SCAN+rVV10, 0.18 (21%) in optB88-vdW and 0.27 (30%) in RPBE. These are too few for a pass.", "A lower arrangement may exist. A fragment that is no step's reactant has seldom had such a start.", "Of 161 random states and tops on covered faces, a search twice as long from another seed found one lower by over 0.1 eV for 29 (18%), by 1.12 eV at most, and only a higher one for 25. It found one for 1 of the 2 that had none.", "In 14 random cases with no spin in the narrower cells, VASP's r²SCAN+rVV10 gave the saddles' heights over their two ends within 0.008 eV of this program's on average (1.0% of their mean size), and 0.04 eV at worst."], "search": "The learned potential PET-MAD relaxed 56 starts, and then 32 changes to the lowest. Another learned potential relaxed the lowest again. DFT relaxed 4 of the proposed structures.", "reaction": "PF3(g) → PF3*", "its_energy_eV": {"covered": {"rev-vdW-DF2": -1.71, "r²SCAN+rVV10": -2.16, "optB88-vdW": -1.71, "RPBE": -0.99, "range": "1.17 eV, 71% of their mean size (0.45 eV without RPBE)", "signs": "agree"}, "clean": {"rev-vdW-DF2": -1.81, "r²SCAN+rVV10": -2.28, "optB88-vdW": -1.81, "RPBE": -1.2}}, "rise_from_the_clean_face_eV": {"rev-vdW-DF2": 0.11, "r²SCAN+rVV10": 0.11, "optB88-vdW": 0.1, "RPBE": 0.21, "range": "0.11 eV, 83% of their mean size (0.01 eV without RPBE)", "signs": "agree"}, "in_rev-vdW-DF2": {"bonded": "P to 1 Rh", "bonded_on_the_clean_face": "P to 1 Rh", "bonds_to_the_slab_Å": {"P2–Rh(s)": [2.17]}, "own_bonds_Å": {"F1–P2": 1.57, "P2–F3": 1.57, "P2–F4": 1.57}, "bader_charge_e": 0.14, "bader_charges_e": {"F1": -0.79, "P2": 2.51, "F3": -0.79, "F4": -0.79}, "work_function_eV": {"the_layer_alone": 6.07, "with_it": 5.98}, "wavenumbers_cm-1": "14 49 50 183 183 197 350 350 491 831 848 849", "to_the_nearest_spectators_Å": ["F3–N(l) 3.29", "F4–N(l) 3.29", "F1–N(l) 3.29"], "structure_Å": "F1 0.00 0.00 2.83; P2 0.26 1.35 2.07; F3 -0.78 2.25 2.83; F4 1.56 1.80 2.83; Rh(s) 0.26 1.34 -0.10; N(l) -2.43 4.33 0.89; N(l) 4.19 2.17 0.89; N(l) -0.99 -2.47 0.89"}, "run_times": ["a search for a fragment's layers with the learned potential PET-MAD (84 atoms): 974 s on 16 vCPUs (AMD EPYC).", "anneals by molecular dynamics, and relaxations with a learned potential, and not DFT (70 atoms): 98 s on one shared H100.", "relaxations with a learned potential, and not DFT, 2 runs (70 to 74 atoms): 1 to 2 s each on one shared H100.", "rev-vdW-DF2 relaxation of a slab in our DFT code, 9 runs (70 to 74 atoms): 39 to 102 s each on 16 vCPUs (AMD EPYC, Intel Xeon).", "rev-vdW-DF2 single point on a slab in our DFT code, with a search for lower electronic states, 5 runs (70 to 74 atoms): 28 to 711 s each on 16 vCPUs (AMD EPYC, Intel Xeon).", "a search for a fragment's poses with the learned potential PET-MAD (68 atoms): 585 s on 16 vCPUs (AMD EPYC).", "a search for a fragment's poses among spectators with the learned potential PET-MAD (74 atoms): 198 s on 16 vCPUs (AMD EPYC).", "r²SCAN+rVV10 single point on a slab in our DFT code, with a search for lower electronic states, 3 runs (70 to 74 atoms): 149 to 325 s each on 16 vCPUs (AMD EPYC, Intel Xeon).", "optB88-vdW single point on a slab in our DFT code, with a search for lower electronic states, 3 runs (70 to 74 atoms): 51 to 149 s each on 16 vCPUs (AMD EPYC, Intel Xeon).", "RPBE single point on a slab in our DFT code, with a search for lower electronic states, 3 runs (70 to 74 atoms): 36 to 103 s each on 16 vCPUs (AMD EPYC, Intel Xeon).", "rev-vdW-DF2 force constants of an adsorbate by finite differences in our DFT code (74 atoms): 266 s on 16 vCPUs (AMD EPYC)."]}